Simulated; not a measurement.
{"material": "amorphous Ge₃₆P₇Se₅₁S₆", "nominal_atomic_percent": {"Ge": 36.0, "P": 7.0, "S": 6.0, "Se": 51.0}, "how_its_cells_were_made": "A learned potential (a NEP) cooled 6 melts of about 100 atoms (starting temperature 1200 K) at 0.7 K/ps, under 0.3 GPa, and another, PET-MAD, annealed them. VASP, in r²SCAN+rVV10 without spin, then relaxed each glass's atoms and volume at 0 K. The melts were cooled under a load, which was chosen to bring six trial glasses near their measured densities. So fast a quench leaves more disorder than a real glass has, and the composition may really crystallise or unmix.", "cell": "Number 2 of 6. One cell's values scatter about the glass's.", "atoms_in_the_cell": {"Ge": 36, "P": 8, "S": 6, "Se": 51}, "structure": {"method": "A learned potential's quench, last relaxed in r²SCAN+rVV10 by our DFT code.", "cubic_cell_side_angstrom": 14.124, "positions_angstrom": {"Ge": [[6.72, 11.92, 13.81], [8.78, 6.26, 6.33], [11.35, 7.32, 8.9], [13.37, 1.71, 5.08], [10.53, 14.04, 6.04], [13.13, 6.67, 1.96], [2.51, 12.93, 10.44], [14.05, 6.0, 10.66], [4.84, 2.69, 3.2], [6.17, 5.11, 12.9], [1.42, 1.63, 2.09], [9.63, 10.57, 0.51], [3.34, 11.23, 8.83], [4.66, 2.66, 8.17], [2.33, 10.09, 5.31], [10.36, 11.25, 9.96], [11.4, 4.04, 13.83], [7.17, 7.92, 0.39], [0.57, 10.05, 2.24], [9.02, 10.96, 4.23], [11.93, 3.06, 11.5], [6.94, 4.81, 1.09], [12.8, 0.81, 13.94], [3.44, 5.06, 10.42], [9.18, 5.14, 14.06], [11.24, 8.3, 4.08], [8.39, 2.96, 6.6], [6.71, 13.71, 2.98], [7.37, 12.97, 6.61], [0.29, 13.19, 7.39], [0.89, 12.34, 1.34], [12.99, 9.5, 11.04], [0.05, 7.68, 5.4], [5.7, 0.38, 9.87], [6.17, 5.83, 7.69], [6.93, 11.06, 10.21]], "P": [[1.2, 9.78, 11.44], [8.73, 0.59, 3.22], [2.65, 9.01, 2.02], [8.44, 0.81, 5.31], [1.09, 11.93, 12.02], [2.5, 12.09, 13.76], [12.4, 2.32, 8.36], [5.81, 3.76, 6.49]], "S": [[11.23, 6.24, 2.96], [1.63, 13.71, 2.98], [10.86, 3.31, 9.49], [3.27, 2.86, 1.64], [6.82, 2.88, 2.15], [1.16, 0.11, 9.31]], "Se": [[5.53, 10.37, 8.42], [5.82, 7.46, 12.61], [4.4, 4.39, 4.84], [8.26, 4.4, 11.97], [0.06, 3.69, 11.18], [14.07, 3.07, 3.27], [5.45, 10.93, 12.06], [13.04, 8.93, 1.0], [4.68, 6.72, 9.27], [12.17, 9.79, 8.78], [4.31, 3.85, 12.29], [12.06, 0.69, 11.7], [12.15, 13.94, 4.32], [2.44, 7.99, 6.27], [11.6, 10.99, 12.13], [11.8, 3.14, 6.3], [11.17, 2.07, 1.0], [0.02, 10.26, 4.6], [6.49, 2.6, 9.71], [9.8, 11.69, 6.44], [1.09, 1.2, 6.37], [0.94, 1.51, 13.89], [3.72, 10.49, 3.43], [8.62, 9.48, 10.2], [8.72, 4.5, 4.74], [13.62, 6.38, 8.39], [12.77, 12.78, 0.75], [4.05, 0.26, 11.56], [8.79, 8.66, 3.93], [8.36, 5.51, 8.57], [6.72, 7.51, 6.12], [13.51, 5.1, 0.21], [5.38, 13.36, 1.01], [2.03, 6.65, 11.52], [0.9, 6.58, 3.36], [11.62, 0.12, 8.22], [10.47, 11.73, 2.62], [9.45, 7.52, 14.01], [4.66, 0.31, 7.71], [1.73, 9.53, 9.2], [8.86, 12.67, 13.4], [7.76, 13.31, 9.95], [6.4, 6.73, 2.32], [12.38, 7.28, 11.79], [2.85, 12.03, 6.59], [6.7, 11.71, 4.47], [2.54, 3.42, 8.94], [7.07, 10.14, 1.29], [3.21, 9.9, 0.02], [4.93, 0.61, 4.28], [10.99, 7.08, 6.34]]}}, "density": {"method": "The volume that VASP's r²SCAN+rVV10 gave after the learned potential's quench.", "known_error": "It was about 4% under the measured density in 32 chalcogenide glasses and films.", "g_per_cm3": 4.17}, "thermal_conductivity": {"method": "Calculated by the harmonic theory of Allen and Feldman, in r²SCAN+rVV10 without spin, by our plane-wave PAW DFT code. That relaxed the cell's atoms again at its volume, to 0.003 eV/Å, and found its force constants by perturbation theory, at 300 eV and Γ. They were interpolated to 4×4×4 wavevectors, with the long-ranged forces of the Born charges. A mode's diffusivity sums its couplings to the others by the heat flux, and we gave that sum's delta function a Gaussian's standard deviation of 0.46 meV, which is four spacings of the lower half of the modes. The modes have Bose–Einstein statistics, and the structure is frozen at every temperature. Anharmonicity, the long free paths of sound waves, any electrons' heat and a film's interfaces are left out.", "known_error": "It usually reads low, and it failed its check on changes. For about 35 chalcogenide glasses and films at room temperature, it gave a median of about 0.75 of the measured value, and 0.6 to 1.15 for eight in ten. Most bulk selenides read about 0.7, as did Ge₂Sb₂Te₅, the best-measured film, while one laboratory's films and two Te-rich glasses mostly read high. It followed the changes among bulk Ge–Ga–Se glasses, but among like tellurides it did worse than assuming none. Other temperatures are unchecked, and many such glasses soften or crystallise below 600 K.", "at_300_k_w_per_m_k": 0.176, "along_x_y_and_z_at_300_k_w_per_m_k": [0.175, 0.159, 0.195], "by_temperature_w_per_m_k": {"100 K": 0.154, "150 K": 0.166, "200 K": 0.172, "250 K": 0.175, "300 K": 0.176, "400 K": 0.178, "500 K": 0.179, "600 K": 0.179}}, "dielectric_response": {"method": "Perturbation theory in r²SCAN+rVV10 by our DFT code, on one shifted k-point, with the ions' part from the harmonic modes at Γ. One soft mode can dominate that part in a cell.", "known_error": "These weren't checked against measurements, and defect levels in a quenched cell's gap can inflate them. In 99 chalcogenide cells the electronic constant was a median 6% above that of a method in VASP, and the static one 9%.", "electronic_dielectric_constant": 7.61, "static_dielectric_constant": 11.1, "mean_born_charges_e": {"Ge": 2.22, "P": 0.08, "S": -1.56, "Se": -1.4}}, "run_times": ["r²SCAN+rVV10 relaxation, perturbation theory with a field and Allen–Feldman sums in our DFT code (101 atoms): 797 s on 16 vCPUs (AMD EPYC)."]}